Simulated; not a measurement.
{"formula": "KCaAlTe3", "space_group": "Cmcm", "property": "Bader charges", "method": {"name": "r²SCAN+rVV10, with Bader's analysis of the density", "program": "our DFT code", "known_error": "In our tests on over 100 crystals, our DFT code's and VASP's mean charges of an element differed by 0.01 e in the median, and by about 0.3 e at most, in perchlorates, where our DFT code's match a calculation with all the electrons."}, "notes": ["A Bader charge is not an oxidation state: in a salt it's usually smaller, and in an alloy it also counts how the atoms share the space.", "Our own script averages the atoms' charges, and gives any maximum of the density on a bond between two like atoms of a non-metal or metalloid to those atoms.", "The values leave out spin–orbit coupling.", "The remaining notes are on the crystal's structure and ground state.", "The gap in r²SCAN+rVV10 is typically 20 to 30% too narrow, by our tests.", "With spin–orbit coupling a gap in r²SCAN+rVV10 is usually too narrow, so it needn't be nearer the real one than the gap without."], "structure": {"cell": {"a": 4.368, "b": 15.488, "c": 12.083}, "sites": [["K", "4c", 0, 0.2534, 0.25], ["Ca", "4a", 0, 0, 0], ["Al", "4c", 0, 0.5443, 0.25], ["Te", "4c", 0, 0.9359, 0.25], ["Te", "8f", 0, 0.3645, 0.5718]], "relaxed_in": "r²SCAN+rVV10", "starting_structure": "a calculated one from the Alexandria database"}, "values": {"mean_charges_e": {"K": 0.82, "Ca": 1.46, "Al": 1.94, "Te": -1.41}, "mean_basin_volumes_Å3": {"K": 23.0, "Ca": 14.5, "Al": 8.7, "Te": 52.7}}, "ground_state": {"method": "r²SCAN+rVV10", "program": "our DFT code", "energy_above_hull_meV_per_atom": 35, "magnetic_order": "none"}, "run_times": {"this_property": ["Our DFT code, r²SCAN+rVV10 single point with Bader charges (12 atoms, 120 k-points): 47 s on 4 vCPUs (Intel Xeon)."]}}